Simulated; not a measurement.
{"material": "TaSi₂ on CdSe(0001)", "family": "semiconductors under one contact", "design": {"semiconductor": "CdSe", "face": "(0001)", "contact": "TaSi2"}, "name": "TaSi₂ on CdSe(0001)", "semiconductor": "CdSe", "semiconductor_face": "(0001)", "contact": "TaSi2", "contact_structure": "CrSi₂ type", "contact_space_group": "P6_222", "spin": "none, so any magnetic order is left out", "terminating_element": null, "segregated_element": null, "method": "Periodic cells of alternating semiconductor and contact, each with two interfaces and its own orientation of the contact, which takes the strain. The learned potential PET-MAD chose each cell's endings and arrangement. Our DFT code then relaxed all but the semiconductor's middle in r²SCAN (PAW, 480 eV). A barrier joins r²SCAN's Fermi level to the bulk's HSE06 band edges through the electrostatic potential in that middle, with spin–orbit coupling in the valence edge. It is the named face's, and the interface energy is the mean of that face's and the opposite one's. The interface energy is against the bulk semiconductor and the strained contact, whose strain energy is the learned potential's, at the chemical potentials given, which are in the middle of any range that is left free, and against the pure element for any added atoms. That with no reservoir has each cell at the potentials that favour it least, of those that the two crystals allow. A relaxation has settled once its forces are under 0.12 eV/Å and the next step promises under 0.03 eV, or once they are under 0.35 eV/Å and two steps have gained under 0.03 eV.", "check_against_measurements": {"summary": "The calculated electron barriers were compared with 84 published values, for cleanly laid metals and a few silicides on 16 semiconductors, and their difference between two semiconductors under one contact was 0.42 eV off (root mean square), or 0.38 eV without two partly finished cases. Diamond, SiC, GaN and ZnO were then set aside, as their barriers had been 0.6 to 1.2 eV off in separate checks of changing the contact, and on the other eleven it was 0.30 eV off, against 0.58 eV for predicting none, with barriers that were 0.16 eV too low on average, and nearly 0.4 eV on ZnS, ZnTe and CdTe. The difference between two contacts on one III–V crystal was worse than predicting none, and so was that between two nitrides or other such compounds on Si or Ge. On Ge, counting a later comparison, six of the seven contacts that were calculated under 0.35 eV measure 0.49 to 0.60. The ordered alloys, InAs, GaSb, AlSb, AlP, BP, BAs, BeTe, CdSe, the polar faces of CdS, compound contacts on any of these but Si and Ge, hole barriers, interface energies and the effect of changing the face are unchecked.", "properties": {"electron barrier": {"bar": "missed, with an error in a change of 0.42 eV, against a bar of 0.40 and 1.50 for predicting no change, once two partly finished cases are counted", "least_change_taken_as_resolved": "0.45 eV"}}, "failed": {"a barrier's change between two contacts on one III–V crystal": "an error in a change of 0.22 eV, against a bar of 0.40 and 0.17 for predicting no change", "a barrier's change between two nitrides or other such compounds on Si or Ge": "an error in a change of 0.36 eV, against a bar of 0.40 and 0.26 for predicting no change"}}, "notes": ["with one cell, the barrier is that of the arrangement found, and another search could give a different one", "on this polar face the barrier is rough, as the potential's slope in the semiconductor's middle is followed in a straight line to the face", "every interface is clean and at 0 K; the search lets the outer 3 to 4 Å of each crystal mix, which for a reactive metal can take up most or all of the contact, as that may be only 11 Å thick", "the search is short and can miss the lowest arrangement, and the barriers have no image lowering or band bending", "the k-mesh is shifted to leave out the zone's centre, so states at a band's very edge aren't sampled; a negative barrier means that the Fermi level lies in the band, and its size is rough", "VASP supplied the band edges' small steps from the k-mesh to the true extrema, and the spin–orbit shift", "the search could add or remove outer atoms, so the element that meets the contact needn't be the one that usually ends this face"], "caution": "Some of these results are doubtful; see the notes after them.", "electron_barrier_eV": -0.22, "hole_barrier_eV": 1.63, "hse06_band_gap_eV": 1.41, "interface_energy_J_per_m2": 1.55, "interface_energy_with_no_reservoir_J_per_m2": 2.09, "values_are": "means over the cells", "cells_without_a_result": 0, "barrier_standard_error_eV": 0.14, "barrier_standard_error_is": "from the 0.14 eV by which such a contact's cells usually scatter", "chemical_potentials_against_the_elements_eV": {"Cd": -0.76, "Se": -0.76, "Ta": -0.69, "Si": -0.35}, "cells": [{"contact_face": "(0001)", "contact_strains_percent": [5.0, 5.0], "area_angstrom2": 65.4, "formula": "Cd28Se32Si48Ta26", "electron_barrier_eV": -0.22, "hole_barrier_eV": 1.63, "interface_energy_J_per_m2": 1.55, "rough_electron_barrier_at_the_opposite_face_eV": -0.13, "depth_of_the_deepest_atom_whose_bonding_differs_from_the_bulks_angstrom": 3.6, "k_mesh": [4, 4, 1], "largest_force_eV_per_angstrom": 0.104, "relaxation_settled": true, "thickest_mixed_layer_angstrom": 0.0, "contact_atoms": 74, "contact_atoms_over_3.6_angstrom_from_the_semiconductors": 55, "structure_from_the_learned_potential": {"lattice_angstrom": [[8.692, 0.0, 0.0], [-4.346, 7.528, 0.0], [-4.761, 0.772, 44.229]], "species": ["Si", "Si", "Si", "Si", "Si", "Si", "Ta", "Ta", "Ta", "Ta", "Ta", "Si", "Ta", "Si", "Si", "Si", "Si", "Si", "Se", "Se", "Se", "Se", "Cd", "Cd", "Cd", "Cd", "Se", "Se", "Se", "Se", "Cd", "Cd", "Cd", "Cd", "Se", "Se", "Se", "Se", "Cd", "Cd", "Cd", "Cd", "Se", "Se", "Se", "Se", "Cd", "Cd", "Cd", "Cd", "Se", "Se", "Se", "Se", "Cd", "Cd", "Cd", "Cd", "Se", "Se", "Se", "Se", "Cd", "Cd", "Cd", "Cd", "Se", "Se", "Se", "Se", "Cd", "Cd", "Cd", "Cd", "Se", "Se", "Se", "Se", "Ta", "Ta", "Si", "Si", "Si", "Si", "Si", "Si", "Ta", "Ta", "Ta", "Ta", "Ta", "Ta", "Si", "Si", "Si", "Si", "Si", "Si", "Si", "Si", "Si", "Ta", "Ta", "Ta", "Si", "Si", "Si", "Ta", "Ta", "Ta", "Si", "Si", "Si", "Si", "Si", "Si", "Si", "Si", "Si", "Ta", "Ta", "Ta", "Si", "Si", "Si", "Si", "Si", "Si", "Ta", "Ta", "Ta", "Si", "Si", "Si"], "cartesian_positions_angstrom": [[0.743, 1.304, -17.468], [0.755, 6.298, -17.465], [6.443, 1.388, -17.462], [5.108, 3.817, -17.457], [-2.164, 6.454, -17.444], [2.161, 3.876, -17.45], [3.611, 6.33, -17.438], [-0.735, 3.832, -17.43], [3.638, 1.41, -17.368], [1.29, 2.613, -15.364], [-2.858, 5.187, -15.37], [0.077, 0.177, -15.384], [1.527, 7.509, -15.36], [0.03, 5.23, -15.354], [7.12, 2.434, -15.343], [2.869, 4.907, -15.338], [2.897, 0.044, -15.303], [4.499, 2.801, -15.094], [0.37, 2.64, -12.823], [2.06, 6.8, -12.81], [-2.579, 5.822, -12.75], [4.221, 2.438, -12.729], [-0.477, 7.342, -12.08], [2.34, 4.248, -11.958], [0.063, 0.158, -11.84], [6.617, 3.368, -11.874], [-0.091, 7.518, -9.397], [2.233, 3.869, -9.318], [6.562, 3.671, -9.252], [0.012, 0.02, -9.221], [2.103, 6.361, -8.402], [4.329, 2.477, -8.409], [-2.172, 6.209, -8.402], [0.113, 2.545, -8.394], [2.173, 6.273, -5.757], [4.346, 2.509, -5.757], [-2.173, 6.273, -5.757], [0.0, 2.509, -5.757], [0.0, 0.0, -4.877], [6.519, 3.764, -4.877], [0.0, 7.528, -4.877], [2.173, 3.764, -4.877], [0.0, 0.0, -2.212], [6.519, 3.764, -2.212], [0.0, 7.528, -2.212], [2.173, 3.764, -2.212], [2.173, 6.273, -1.332], [4.346, 2.509, -1.332], [-2.173, 6.273, -1.332], [0.0, 2.509, -1.332], [2.173, 6.273, 1.332], [4.346, 2.509, 1.332], [-2.173, 6.273, 1.332], [0.0, 2.509, 1.332], [0.0, 0.0, 2.212], [6.519, 3.764, 2.212], [0.0, 7.528, 2.212], [2.173, 3.764, 2.212], [0.0, 0.0, 4.877], [6.519, 3.764, 4.877], [0.0, 7.528, 4.877], [2.173, 3.764, 4.877], [2.173, 6.273, 5.757], [4.346, 2.509, 5.757], [-2.173, 6.273, 5.757], [0.0, 2.509, 5.757], [2.089, 6.438, 8.383], [4.389, 2.452, 8.39], [-2.446, 6.201, 8.72], [0.182, 2.498, 8.396], [2.303, 3.919, 9.076], [-0.191, 7.466, 9.267], [6.628, 3.628, 9.234], [8.431, 0.106, 9.725], [7.199, 1.953, 11.407], [3.592, 4.731, 11.429], [2.378, 1.025, 11.805], [-0.29, 5.751, 11.823], [-3.005, 6.044, 11.97], [5.065, 0.727, 12.064], [1.757, 2.312, 13.898], [0.284, 4.459, 13.914], [-4.177, 7.215, 13.883], [1.91, 7.088, 13.93], [-2.476, 4.579, 13.933], [4.528, 2.212, 13.969], [-1.153, 7.153, 13.977], [3.249, 4.652, 14.001], [-1.2, 2.122, 14.019], [1.043, 0.888, 16.055], [1.006, 5.876, 16.066], [5.373, 3.391, 16.1], [4.051, 5.928, 16.068], [-1.918, 5.883, 16.081], [6.707, 0.848, 16.078], [3.965, 0.884, 16.092], [2.398, 3.415, 16.114], [-0.35, 3.355, 16.121], [6.062, 2.075, 18.228], [1.723, 4.609, 18.214], [-2.625, 7.103, 18.213], [-1.151, 4.641, 18.226], [3.198, 7.146, 18.21], [3.198, 2.129, 18.226], [0.336, 2.158, 18.219], [4.683, 4.704, 18.23], [0.331, 7.196, 18.219], [-1.146, 2.128, 20.361], [3.195, 4.638, 20.363], [-1.147, 7.148, 20.366], [-4.01, 7.095, 20.359], [4.68, 2.076, 20.365], [0.337, 4.581, 20.361], [-2.625, 4.69, 20.368], [1.722, 7.201, 20.358], [1.721, 2.187, 20.365], [6.753, 0.877, 22.5], [2.412, 3.384, 22.508], [-1.928, 5.89, 22.501], [1.027, 0.873, 22.509], [5.369, 3.379, 22.511], [1.03, 5.891, 22.505], [-0.356, 3.38, 22.502], [3.983, 5.894, 22.505], [3.992, 0.872, 22.51], [6.1, 2.071, 24.665], [1.725, 4.587, 24.654], [-2.606, 7.084, 24.638], [-1.148, 4.631, 24.634], [3.205, 7.158, 24.638], [3.191, 2.12, 24.641], [0.303, 2.182, 24.656], [4.665, 4.695, 24.649], [0.341, 7.202, 24.654]]}, "structure_relaxed_in_r2scan": {"lattice_angstrom": [[8.692, 0.0, 0.0], [-4.346, 7.528, 0.0], [-4.739, 0.762, 44.226]], "species": ["Si", "Si", "Si", "Si", "Si", "Si", "Ta", "Ta", "Ta", "Ta", "Ta", "Si", "Ta", "Si", "Si", "Si", "Si", "Si", "Se", "Se", "Se", "Se", "Cd", "Cd", "Cd", "Cd", "Se", "Se", "Se", "Se", "Cd", "Cd", "Cd", "Cd", "Se", "Se", "Se", "Se", "Cd", "Cd", "Cd", "Cd", "Se", "Se", "Se", "Se", "Cd", "Cd", "Cd", "Cd", "Se", "Se", "Se", "Se", "Cd", "Cd", "Cd", "Cd", "Se", "Se", "Se", "Se", "Cd", "Cd", "Cd", "Cd", "Se", "Se", "Se", "Se", "Cd", "Cd", "Cd", "Cd", "Se", "Se", "Se", "Se", "Ta", "Ta", "Si", "Si", "Si", "Si", "Si", "Si", "Ta", "Ta", "Ta", "Ta", "Ta", "Ta", "Si", "Si", "Si", "Si", "Si", "Si", "Si", "Si", "Si", "Ta", "Ta", "Ta", "Si", "Si", "Si", "Ta", "Ta", "Ta", "Si", "Si", "Si", "Si", "Si", "Si", "Si", "Si", "Si", "Ta", "Ta", "Ta", "Si", "Si", "Si", "Si", "Si", "Si", "Ta", "Ta", "Ta", "Si", "Si", "Si"], "cartesian_positions_angstrom": [[0.767, 1.315, -17.431], [0.777, 6.288, -17.42], [6.388, 1.379, -17.443], [5.145, 3.814, -17.43], [-2.222, 6.513, -17.408], [2.074, 3.908, -17.442], [3.601, 6.335, -17.384], [-0.724, 3.81, -17.413], [3.602, 1.437, -17.348], [1.151, 2.715, -15.298], [-2.874, 5.207, -15.375], [0.075, 0.23, -15.371], [1.486, 7.552, -15.287], [-0.074, 5.269, -15.356], [7.072, 2.404, -15.329], [2.894, 4.789, -15.327], [2.995, -0.038, -15.236], [4.57, 2.795, -15.104], [0.345, 2.691, -12.746], [2.108, 6.749, -12.816], [-2.601, 5.789, -12.733], [4.284, 2.442, -12.714], [-0.496, 7.357, -12.271], [2.401, 4.214, -11.971], [0.078, 0.176, -11.864], [6.612, 3.38, -11.792], [-0.077, 7.503, -9.474], [2.256, 3.864, -9.31], [6.557, 3.67, -9.182], [0.016, 0.02, -9.23], [2.094, 6.369, -8.423], [4.319, 2.424, -8.425], [-2.15, 6.238, -8.425], [0.13, 2.543, -8.41], [2.173, 6.273, -5.757], [4.346, 2.509, -5.757], [-2.173, 6.273, -5.757], [0.0, 2.509, -5.757], [0.0, 0.0, -4.877], [6.519, 3.764, -4.877], [0.0, 7.528, -4.877], [2.173, 3.764, -4.877], [0.0, 0.0, -2.212], [6.519, 3.764, -2.212], [0.0, 7.528, -2.212], [2.173, 3.764, -2.212], [2.173, 6.273, -1.332], [4.346, 2.509, -1.332], [-2.173, 6.273, -1.332], [0.0, 2.509, -1.332], [2.173, 6.273, 1.332], [4.346, 2.509, 1.332], [-2.173, 6.273, 1.332], [0.0, 2.509, 1.332], [0.0, 0.0, 2.212], [6.519, 3.764, 2.212], [0.0, 7.528, 2.212], [2.173, 3.764, 2.212], [0.0, 0.0, 4.877], [6.519, 3.764, 4.877], [0.0, 7.528, 4.877], [2.173, 3.764, 4.877], [2.173, 6.273, 5.757], [4.346, 2.509, 5.757], [-2.173, 6.273, 5.757], [0.0, 2.509, 5.757], [2.027, 6.427, 8.369], [4.379, 2.404, 8.38], [-2.51, 6.137, 8.618], [0.21, 2.44, 8.382], [2.312, 3.908, 9.041], [-0.299, 7.415, 9.27], [6.646, 3.588, 9.186], [8.366, 0.047, 9.81], [7.141, 1.974, 11.381], [3.612, 4.787, 11.379], [2.381, 1.036, 11.759], [-0.239, 5.746, 11.812], [-2.997, 6.046, 11.978], [5.074, 0.71, 12.071], [1.808, 2.312, 13.905], [0.254, 4.44, 13.925], [-4.181, 7.241, 13.852], [1.934, 7.11, 13.935], [-2.425, 4.597, 13.931], [4.496, 2.216, 13.946], [-1.158, 7.179, 13.964], [3.266, 4.665, 13.972], [-1.2, 2.146, 14.023], [1.046, 0.906, 16.069], [1.053, 5.852, 16.068], [5.396, 3.383, 16.087], [4.078, 5.91, 16.04], [-1.962, 5.9, 16.065], [6.722, 0.876, 16.07], [4.035, 0.873, 16.07], [2.391, 3.431, 16.096], [-0.299, 3.351, 16.115], [6.059, 2.049, 18.232], [1.721, 4.564, 18.22], [-2.621, 7.088, 18.212], [-1.134, 4.652, 18.228], [3.212, 7.139, 18.216], [3.208, 2.119, 18.229], [0.355, 2.196, 18.226], [4.705, 4.72, 18.22], [0.354, 7.209, 18.212], [-1.138, 2.131, 20.369], [3.21, 4.638, 20.367], [-1.132, 7.148, 20.366], [-3.987, 7.068, 20.366], [4.699, 2.06, 20.373], [0.359, 4.563, 20.368], [-2.631, 4.715, 20.368], [1.718, 7.218, 20.364], [1.717, 2.208, 20.37], [6.735, 0.875, 22.513], [2.387, 3.385, 22.52], [-1.942, 5.895, 22.515], [1.033, 0.875, 22.519], [5.391, 3.386, 22.522], [1.027, 5.897, 22.523], [-0.32, 3.383, 22.516], [4.017, 5.899, 22.511], [4.024, 0.875, 22.525], [6.088, 2.058, 24.671], [1.718, 4.566, 24.665], [-2.619, 7.062, 24.664], [-1.138, 4.627, 24.653], [3.225, 7.165, 24.652], [3.192, 2.134, 24.657], [0.305, 2.182, 24.666], [4.689, 4.723, 24.648], [0.369, 7.236, 24.682]]}}], "notes_on_the_results": {"notes": ["in cell 1 the two interfaces together are rich in the semiconductor's anions, as the search could choose among a face's endings and add atoms; a real contact with fewer to draw on could have another barrier", "at electron barriers under 0.16 eV the Fermi level is inside r²SCAN's own conduction band, whose electrons may hold the barrier up", "the search could add or remove atoms at the chemical potentials given, as if from a reservoir, and the interface energy includes what that gained; had the two crystals been their only source, with pure elements left over, the same cells would give 2.09 J/m², or less if those elements reacted in turn", "the calculated gap is 0.2 to 0.4 eV narrower than the measured one"]}, "run_times": ["structure search with the learned potential PET-MAD (134 atoms): 426 s on 16 vCPUs (Intel Xeon).", "r²SCAN relaxation in our DFT code (134 atoms): 224 s on 16 vCPUs (AMD EPYC).", "r²SCAN single point in our DFT code (134 atoms): 1,733 s on 16 vCPUs (Intel Xeon)."]}